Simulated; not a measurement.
{"formula": "Mn2IrGa", "space_group": "P4/mmm", "property": "altermagnetism and spin splitting", "method": {"name": "r²SCAN", "program": "dft", "known_error": "Its classing of a given order agreed with a second analysis for all 137 antiferromagnets in our tests, so it is as sure as the calculated order and structure."}, "notes": ["In the calculated order, spins are opposed in all of the Mn–Mn pairs at 2.66 Å and in none at 3.76 Å. The real crystal's pattern can be another.", "The values leave out spin–orbit coupling.", "The remaining notes are on the crystal's structure and ground state.", "r²SCAN can give a metal moments that are too large, or that the real one lacks, and can choose the wrong order.", "r²SCAN's large moments on Mn made several metals' volumes over 5% too large in our tests."], "values": {"is_altermagnet": false, "largest_spin_moment_within_a_sphere_μB": 3.67, "best_other_order_less_best_altermagnet_meV_per_magnetic_atom": -71}, "structure": {"cell": {"a": 3.759, "c": 3.963}, "sites": [["Mn", "2e", 0, 0.5, 0.5], ["Ir", "1a", 0, 0, 0], ["Ga", "1c", 0.5, 0.5, 0]], "relaxed_in": "r²SCAN", "starting_structure": "a calculated one from the Alexandria database"}, "ground_state": {"method": "r²SCAN", "program": "dft", "energy_above_hull_meV_per_atom": 0, "magnetic_order": "antiferromagnetic"}, "notes_on_the_results": {"notes": ["It isn't an altermagnet, since a translation takes one spin's atoms to the other's, which makes the two spins' bands the same at every k-point. Of the orders that were searched, the best altermagnet lies 71 meV per Mn higher. That compares the best order of each sort on the structure and k-points of the search's rougher runs, and so leaves out what each gains by relaxing."]}}